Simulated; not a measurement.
{"property": "XPS core-level shifts at a defect", "host": "zinc-blende GaAs", "formula": "GaAs", "space_group": "F-43m", "defect": "Bi on a site of Ga", "symbol": "Bi_Ga(0)", "charge": 0, "series": ["Core-level shifts of the host's atoms around a guest on a site of Ga in zinc-blende GaAs"], "method": "Every value is calculated by DFT, and not measured, in the plane-wave PAW program VASP 6.6.1. The cell has 216 sites, on a lattice from r²SCAN in our DFT code, with one mean-value k-point, a cutoff of 410 eV, a finer grid for the density than usual and the PAW files As_GW, Bi_d and Ga_GW. The Ga that gets a hole has Ga_d_GW instead, whose d shell is in the valence, both with the hole and without, but not in the relaxation or the table of atoms. The start is the lowest state of this charge in an earlier search of many sites, shapes and spins, in r²SCAN and HSE06. Its relaxation is in the meta-GGA r²SCAN, as a closed shell. That state's bonds, charges and core levels are used to choose at most three atoms, within 5.5 Å of the defect. On that structure, r²SCAN, the screened hybrid HSE06 and the GGA PBEsol give each one's binding energy as the difference of two total energies (ΔSCF), without and with a whole core hole. Its electron leaves the cell, the valence electrons relax, and the atoms and the other core electrons are held. The hole has no spin, and there is no spin–orbit coupling. Such an energy holds a constant of the PAW file, so only its shift is given, from a reference in the same supercell. Our own code aligns each cell with the perfect one by its far atoms' core levels, and takes out the potential of a charged defect's images, as Kumagai and Oba's point charges (Phys. Rev. B 89, 195205) in the crystal's calculated static permittivity. Bader charges are from critic2, with the smooth valence density summed in the whole density's basins, so they can differ from all-electron ones. The warm-ups start from neutral atoms' density, which in a charged cell draws a harmless warning from VASP's mixer (BRMIX).", "definitions": "A positive shift is to a higher binding energy. It's that between two peaks of one sample, with one Fermi level, in the limit of few defects. A defect that moves the Fermi level also moves all the peaks together, which isn't counted. A charged defect's own potential is counted, with no screening by free carriers or by a nearby defect of the other sign. The initial-state part is from the Kohn–Sham core level in the ground state, and the screening part is the rest, which is negative where the electrons screen the hole better than at the reference. The final state is the one that an SCF with a closed shell reached, and there are no satellites, widths or intensities. Few atoms lie beside a dilute defect, so a shift doesn't show that its peak could be seen. A small v is a vacancy.", "lab_check": "This method missed its lab check, whose mark was a mean miss of 25%. On 36 shifts of a host's atom with one or two known bonds changed, r²SCAN's mean miss was 0.63 eV, or 56% of the measured shifts' mean size (59% in HSE06 and 52% in PBEsol). Of the 34 that were measured at 0.3 eV or more, it gave 33 the right sign and 1 almost no shift, but it gave the smaller shift of Si–H in silicon the wrong sign. All are lines of O, C, Si, Ge or As, so no metal's line was checked, and none was measured at a lone defect in a bulk crystal. They are of the same bond at a surface, at an interface or in a film, where its strain, screening and charge differ. Our shift was too large in 13 of the 14 where our defect was charged (mostly O–H), and too small in 15 of the 22 where it was neutral. On 6 shifts between two forms of a guest, mostly in heavily doped or implanted samples, r²SCAN's mean miss was 2.55 eV (89%), with every sign right. Most of that miss is from two shifts in SiO₂ between forms of opposite charge, which it made about 2.5 times too large.", "known_error": "In our tests in r²SCAN, a cell about twice as large moved 35 shifts at 16 charged defects by a mean 0.02 eV (1.5% of their mean size) and at most 0.08, and 12 shifts at 6 neutral ones by a mean 0.04 eV (6%) and at most 0.15, at a deep defect in silicon. A cutoff of 600 eV with harder PAW files for the light elements moved 20 shifts by a mean 0.01 eV (0.7%). Like atoms' core levels in the perfect cells differ by up to 0.04 eV, and mostly by under 0.01, so a shift of under 0.1 eV means little. Searching 47 defects again, with three times the random moves, found a state that was over 0.1 eV lower at 5 of their 154 stable charges (3%), all in oxides.", "notes": ["Bi's own line isn't given, as this defect is the reference for Bi's other forms in this crystal.", "With one k-point, atoms that should be alike beside a deep defect in silicon can differ in their places and shifts, and the most shifted of them is the one given. This host's narrow gap probably gives it the same error.", "This PAW file for As freezes the shallow 3d shell that holds the hole, which can put its shifts off, above all beside O or F. "], "lines": [{"line": "As 3d", "atom": "As5", "which": "the As whose bonds the defect changes most, or one of several such, which is on or near a site of its own, 2.8 Å from the nearest part of the defect", "neighbours_in_r²SCAN": "3 Ga at 2.42 to 2.43 Å and 1 Bi at 2.79 Å", "Bader_charge_in_r²SCAN_e": -0.69, "against": "the line of As in the perfect crystal", "shift_eV": {"r²SCAN": -0.38, "HSE06": -0.4, "PBEsol": -0.32}, "agreement_between_methods": "The three methods agree on the sign. They span 0.08 eV, or 22% of their mean size.", "parts_in_r²SCAN_eV": {"initial_state": -0.17, "screening": -0.21}, "alignment_and_images_included_in_r²SCAN_eV": 0.05, "reference_sites_in_r²SCAN": [{"neighbours": "4 Ga at 2.45 Å", "Bader_charge_e": -0.67}]}, {"line": "Ga 2p", "atom": "Ga11", "which": "of the Ga at and around the defect, the one with the largest initial-state shift, which is on or near a site of its own, 4.1 Å from the nearest part of the defect", "neighbours_in_r²SCAN": "4 As at 2.42 to 2.46 Å", "Bader_charge_in_r²SCAN_e": 0.67, "against": "the line of Ga in the perfect crystal", "shift_eV": {"r²SCAN": -0.01, "HSE06": -0.01, "PBEsol": 0.0}, "agreement_between_methods": "The three methods agree that it's within 0.1 eV of zero. They span 0.01 eV.", "parts_in_r²SCAN_eV": {"initial_state": 0.02, "screening": -0.03}, "alignment_and_images_included_in_r²SCAN_eV": 0.05, "reference_sites_in_r²SCAN": [{"neighbours": "4 As at 2.45 Å", "Bader_charge_e": 0.67}]}], "structure_in_r²SCAN": {"shape": "One Bi lies on a 4-fold site of Ga, with 4 As at 2.78 to 2.79 Å.", "largest_force_eV_per_Å": 0.03, "triplet_above_the_closed_shell_at_this_structure_and_k_point_eV": 0.89, "nearest_and_most_shifted_atoms": {"columns": "atom, x, y and z (Å from the defect's middle), Bader charge (e), and initial-state shift (eV; As 3d and Ga 2p) from its own site in the perfect crystal, or for one of the defect's own atoms from its reference. The initial-state shifts of Ga are rough here, with the d shell frozen, which has moved them by up to 0.6 eV, or more than their size", "rows": ["Bi1 0.000 0.000 0.000 +0.69 –", "As2 -1.606 1.606 -1.606 -0.68 -0.07", "As3 1.595 1.648 1.593 -0.69 -0.17", "As4 1.595 -1.593 -1.648 -0.69 -0.17", "As5 -1.648 -1.594 1.594 -0.69 -0.17", "Ga6 -0.023 -2.870 2.870 +0.67 -0.01", "Ga7 2.872 0.023 2.869 +0.67 -0.02", "Ga8 2.872 -2.870 -0.023 +0.67 -0.01", "Ga9 -0.018 -2.880 -2.916 +0.67 -0.03", "Ga10 -2.916 -2.880 -0.020 +0.67 -0.03", "Ga11 -2.916 0.021 2.881 +0.67 -0.03", "Ga12 -0.018 2.918 2.880 +0.67 -0.03", "Ga13 2.882 2.917 -0.021 +0.67 -0.03", "Ga14 2.882 0.020 -2.918 +0.67 -0.03", "Ga15 -2.902 2.903 -0.009 +0.67 +0.00", "Ga16 -2.901 0.009 -2.903 +0.67 +0.00", "As17 4.234 -1.397 1.397 -0.67 +0.05", "As18 -1.434 -4.236 -1.435 -0.67 +0.05", "As19 -1.434 1.436 4.236 -0.67 +0.05", "As20 4.238 1.435 -1.436 -0.67 +0.05"]}, "primitive_cell_Å": ["2.8340 -2.8341 0.0000", "-2.8340 0.0000 -2.8340", "2.8340 2.8341 0.0000"], "supercell_matrix": [[3, 6, 3], [3, 0, 3], [3, 0, -3]], "nearest_image_Å": 17}, "run_times": ["r²SCAN relaxation in VASP, with core levels and a triplet's single point (216 atoms): 1,345 s on 16 vCPUs (AMD EPYC).", "r²SCAN relaxation of the perfect cell in VASP, with core levels (216 atoms): 655 s on 16 vCPUs (AMD EPYC).", "r²SCAN single point in VASP, and its Bader charges in critic2, 2 runs (216 atoms): 829 to 976 s each on 16 vCPUs (AMD EPYC).", "r²SCAN single points without a core hole and with each, in VASP, from a semilocal warm-up, 4 runs (216 atoms): 616 to 1,392 s each on 16 vCPUs (AMD EPYC).", "HSE06 single point without a core hole, in VASP, from a semilocal warm-up, 4 runs (216 atoms): 1,531 to 2,761 s each on 16 vCPUs (AMD EPYC, Intel Xeon).", "HSE06 single point with a core hole, in VASP, from a semilocal warm-up, 4 runs (216 atoms): 1,613 to 2,368 s each on 16 vCPUs (AMD EPYC, Intel Xeon).", "PBEsol single points without a core hole and with each, in VASP, from a semilocal warm-up, 4 runs (216 atoms): 441 to 630 s each on 16 vCPUs (AMD EPYC).", "PBEsol single point without a core hole, in VASP, from a semilocal warm-up (216 atoms): 140 s on 16 vCPUs (Intel Xeon)."]}